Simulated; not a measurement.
{"formula": "C20H16Cu2N4O21V8", "space_group": "P-1", "property": "relaxed structure and formation energy", "method": {"name": "r²SCAN+rVV10", "program": "dft", "known_error": "On molecular and organic crystals with hydrogen in our tests, none with a Hubbard U, it put 14 formation energies 0.1 eV per atom below their measured enthalpies, and made volumes 5% too small, on average. Its competing phases and elements may have used any of our builds. Put on one zero, their energies agreed within 0.13 meV per atom in nine of ten, but about one magnetic run in fifty ended in another state."}, "notes": ["The hull is built from a list of measured and predicted phases of these elements, in the same method. Most of those were relaxed by a learned potential and then loosely by DFT, which in a few left the potential's cell as it was.", "In our tests the cohesive energies of 22 transition metals missed by 0.4 eV per atom on average, and a compound carries its elements' errors in proportion.", "The formation energy leaves out zero-point energy, which matters with so much hydrogen.", "An organic compound can lie far above the hull and still keep, since its bonds change only over high barriers.", "The groups are judged by their atoms' distances, and leave out bonds to metals.", "A label such as N1 counts that element's sites, in the structure's order.", "Our list of phases has no other structure of this formula, so none was compared.", "r²SCAN binds monovalent Cu in oxides too weakly against divalent Cu and the metal, by about 0.1 eV for each Cu atom in our test against measurement. So it makes Cu₂O unstable against CuO and Cu, though the real one is stable.", "Without a U, the gap in r²SCAN+rVV10 of a compound with moments on an open d shell can be several times too narrow.", "r²SCAN+rVV10 can choose the wrong magnetic order, or give one to a crystal that really has none."], "structure": {"cell": {"a": 7.981, "b": 9.488, "c": 11.527, "alpha": 86.08, "beta": 72.51, "gamma": 73.25}, "sites": [["N", "2i", 0.3505, 0.5481, 0.3216], ["N", "2i", 0.4398, 0.4146, 0.8926], ["H", "2i", -0.0084, 0.6977, 0.0613], ["H", "2i", 0.1039, 0.6247, 0.4534], ["H", "2i", 0.1207, 0.4679, 0.1636], ["H", "2i", 0.1542, 0.737, 0.8466], ["H", "2i", 0.178, 0.4292, 0.599], ["H", "2i", 0.2974, 0.743, 0.6622], ["H", "2i", 0.4106, 0.2903, 0.0472], ["H", "2i", 0.4871, 0.2411, 0.5396], ["Cu", "2i", 0.3161, 0.7076, 0.2043], ["V", "2i", 0.1118, 0.0839, 0.6224], ["V", "2i", 0.1284, 0.1751, 0.319], ["V", "2i", 0.1997, 0.0046, 0.0359], ["V", "2i", 0.4696, 0.0288, 0.7535], ["C", "2i", 0.1171, 0.6173, 0.013], ["C", "2i", 0.1884, 0.4912, 0.0709], ["C", "2i", 0.2082, 0.6401, 0.8936], ["C", "2i", 0.2338, 0.5404, 0.4308], ["C", "2i", 0.2775, 0.4304, 0.5115], ["C", "2i", 0.3498, 0.391, 0.0068], ["C", "2i", 0.3712, 0.5369, 0.8356], ["C", "2i", 0.4314, 0.6643, 0.6352], ["C", "2i", 0.4476, 0.3272, 0.4782], ["C", "2i", 0.4846, 0.5533, 0.7125], ["O", "1a", 0, 0, 0], ["O", "2i", 0.0324, 0.3468, 0.3175], ["O", "2i", 0.0585, 0.7914, 0.284], ["O", "2i", 0.0593, 0.9224, 0.6272], ["O", "2i", 0.1458, 0.1177, 0.1543], ["O", "2i", 0.1559, 0.147, 0.4783], ["O", "2i", 0.3066, 0.8377, 0.068], ["O", "2i", 0.3162, 0.0483, 0.6678], ["O", "2i", 0.3394, 0.0738, 0.9091], ["O", "2i", 0.3897, 0.1448, 0.2575], ["O", "2i", 0.4018, 0.861, 0.2944]], "relaxed_in": "r²SCAN+rVV10", "before_relaxation": {"source": "a measured one from the Crystallography Open Database", "space_group": "P-1", "cell": {"a": 8.068, "b": 9.645, "c": 11.638, "alpha": 85.65, "beta": 72.63, "gamma": 72.73}, "sites": [["N", "2i", 0.3506, 0.5497, 0.3227], ["N", "2i", 0.4433, 0.4136, 0.8908], ["H", "2i", 0.018, 0.685, 0.052], ["H", "2i", 0.134, 0.611, 0.452], ["H", "2i", 0.138, 0.47, 0.144], ["H", "2i", 0.172, 0.73, 0.853], ["H", "2i", 0.198, 0.432, 0.586], ["H", "2i", 0.329, 0.737, 0.66], ["H", "2i", 0.404, 0.308, 0.032], ["H", "2i", 0.477, 0.251, 0.526], ["Cu", "2i", 0.3159, 0.709, 0.2067], ["V", "2i", 0.1119, 0.0808, 0.6211], ["V", "2i", 0.1291, 0.1725, 0.3184], ["V", "2i", 0.1966, 0.0056, 0.0369], ["V", "2i", 0.4639, 0.0293, 0.7562], ["C", "2i", 0.1245, 0.6142, 0.0119], ["C", "2i", 0.1929, 0.488, 0.0676], ["C", "2i", 0.2143, 0.6391, 0.8945], ["C", "2i", 0.2368, 0.5414, 0.4318], ["C", "2i", 0.2798, 0.4305, 0.5103], ["C", "2i", 0.3531, 0.3884, 0.0033], ["C", "2i", 0.3753, 0.5369, 0.8355], ["C", "2i", 0.4363, 0.667, 0.637], ["C", "2i", 0.4444, 0.3264, 0.4756], ["C", "2i", 0.4881, 0.5538, 0.7122], ["O", "1a", 0, 0, 0], ["O", "2i", 0.0347, 0.3429, 0.3174], ["O", "2i", 0.0612, 0.7955, 0.2896], ["O", "2i", 0.0616, 0.9216, 0.6254], ["O", "2i", 0.1416, 0.1173, 0.1532], ["O", "2i", 0.1601, 0.1414, 0.4782], ["O", "2i", 0.3011, 0.8408, 0.0715], ["O", "2i", 0.3111, 0.0472, 0.6723], ["O", "2i", 0.3376, 0.0723, 0.9115], ["O", "2i", 0.3917, 0.1407, 0.2552], ["O", "2i", 0.4131, 0.8592, 0.2914]]}}, "values": {"formation_energy_eV_per_atom": -1.025, "energy_above_hull_meV_per_atom": 176, "cohesive_energy_eV_per_atom": 5.51, "band_gap_eV": 0.27, "gap_is_direct": false, "least_direct_gap_eV": 0.28, "density_g_per_cm3": 2.46, "volume_Å3_per_atom": 11.23, "magnetic_order": "ferrimagnetic", "kind_of_order_is_decided_in_this_method": true, "net_moment_μB_per_formula_unit": 0.0, "covalent_groups_of_non_metals_per_formula_unit": {"C10H8N2": 2}, "dimensions_of_bonding": 2, "is_polar": false, "nearest_neighbours_Å": {"H–C": 1.08, "N–C": 1.33, "V–O": 1.59, "Cu–O": 1.93}, "neighbours": {"N1 and N2": "2 C at 1.33 to 1.35 Å (120° apart) and 1 Cu at 1.97 to 1.99 Å", "H1, H2, H3, H4, H5, H6, H7 and H8": "1 C at 1.08 Å", "Cu": "3 O (1 at 1.93, 1 at 1.94 and 1 at 2.21 Å) and 2 N at 1.97 and 1.99 Å [CuO₃N₂ square pyramid]", "V1, V3 and V4": "4 O at 1.63 to 1.79 Å [VO₄ tetrahedron, uneven bonds]", "V2": "5 O (1 at 1.59 and 4 at 1.91 to 1.96 Å) [VO₅ square pyramid]", "C1, C2, C3, C5, C8 and C9": "1 H at 1.08 Å and 2 C at 1.39 Å (C–C–C 119°)", "C4 and C6": "1 H at 1.08 Å, 1 N at 1.33 to 1.34 Å and 1 C at 1.39 Å (N–C–C 122°)", "C7 and C10": "1 N at 1.35 Å and 2 C at 1.39 to 1.46 Å", "O1 and O8": "2 V at 1.76 to 1.79 Å (163 to 180° apart)", "O2": "1 V at 1.59 Å", "O3 and O7": "1 V at 1.64 to 1.67 Å and 1 Cu at 1.93 to 1.94 Å (V–O–Cu 141 to 151°)", "O4, O5 and O6": "2 V (1 at 1.67 to 1.70 and 1 at 1.91 to 1.96 Å) (146 to 157° apart)", "O9": "2 V at 1.77 and 1.79 Å (141° apart)", "O10": "2 V at 1.69 and 1.93 Å (119° apart)", "O11": "1 V at 1.63 Å and 1 Cu at 2.21 Å (V–O–Cu 134°)"}, "shortest_distances_of_other_pairs_Å": {"V–V": 3.13, "Cu–V": 3.38}, "lowest_mixture_of_other_formulas": [{"formula": "V3O5(OH)", "space_group": "P2_1/c", "share_of_atoms": 0.376, "formation_energy_eV_per_atom": -2.485, "structure_is_by_analogy": true}, {"formula": "NH4CH2O2N", "space_group": "Ibam", "share_of_atoms": 0.258, "formation_energy_eV_per_atom": -0.731, "structure_is_from": "the Materials Project"}, {"formula": "C", "share_of_atoms": 0.251}, {"formula": "(NH4)4(CO3)(HCO3)2·H2O", "space_group": "Fmm2", "share_of_atoms": 0.087, "formation_energy_eV_per_atom": -0.915, "structure_is_from": "the Materials Project"}, {"formula": "Cu", "share_of_atoms": 0.028}], "energy_above_that_mixture_meV_per_atom": 176}, "measured": ["Measured at 120 K: a = 8.068 Å, b = 9.645 Å, c = 11.638 Å, α = 85.65°, β = 72.63° and γ = 72.73° (Inorganic Chemistry, 2001; COD 4319790). The relaxed volume is 3.4% smaller. In the measured cell, the relaxed fractional coordinates put every atom but H within 0.09 Å of its measured place, and every H within 0.25 Å. A measured place of H is often rough, above all where it was found with X-rays, which hardly see H and put it too near the atom that it is bonded to."], "notes_on_the_results": {"notes": ["DFT reaches this structure both by itself and after a learned potential has taken the relaxation's first steps. No distortion of lower symmetry was looked for, except any that an order of spins or orbitals brings, so the crystal may be unstable against one.", "Through its 2 N and 3 O, Cu shares corners with 3 V. Through their 4 O, V1, V3 and V4 each share corners with 1 Cu and 3 V (V–O–V 119 to 180°). Through its 5 O, V2 shares corners with 4 V (V–O–V 119 to 157°). That count leaves out C.", "The strongest bonds, judged by their lengths, form layers, and the shortest contact between those is H–O at 2.27 Å. Between atoms other than H it is C–O at 3.11 Å.", "The formation energy is relative to N₂ molecules, H₂ molecules, fcc Cu, bcc V, graphite and O₂ molecules.", "The band gap is indirect, from Γ to a point near k = (0.16, 0.2, −0.37). Both edges of the gap belong to the spin of the negative moments. The least direct gap within one spin lies at Γ. Here k is in the reciprocal axes of the conventional cell."]}, "run_times": {"relaxation_and_ground_state": ["The learned potential PET-OMat, first guess at the structure, which DFT may not use (71 atoms): 34 s on 4 vCPUs (AMD EPYC).", "r²SCAN+rVV10 single point, 43 runs: from 17 s (71 atoms, 18 k-points, light settings) to 1.9 min (71 atoms, 96 k-points, spin-polarised) on 16 vCPUs, summing to 34 min.", "r²SCAN+rVV10 relaxation, unconverged (71 atoms, 24 k-points, spin-polarised, 30 steps): 29 min on 16 vCPUs (AMD EPYC).", "r²SCAN+rVV10 relaxation, 8 runs: from 68 s (71 atoms, 32 k-points, spin-polarised, 2 steps) to 7.0 min (142 atoms, 12 k-points, spin-polarised, 10 steps) on 16 vCPUs (AMD EPYC), summing to 23 min.", "r²SCAN+rVV10 single point (71 atoms, 18 k-points, spin-polarised, light settings): 79 s on 16 vCPUs (AMD EPYC).", "r²SCAN+rVV10 single point with band energies, 2 runs (71 atoms, 60 k-points, spin-polarised): 73 s (bands at 46 k-points) and 3.7 min (bands at 133 k-points) on 16 vCPUs (AMD EPYC).", "Together these used 25 vCPU-hours."]}}